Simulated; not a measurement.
{"formula": "HfGe2O6", "space_group": "C2/c", "property": "surface energy and band edges", "of": {"face": "(1 1 -1)", "termination": "O, with Ge at 0.40 Å beneath it as cut"}, "method": {"name": "r²SCAN on a slab, with HSE06 for the band edges that are marked so", "program": "dft", "known_error": "In our tests on ten faces, ionisation energies were on average 0.4 eV off in HSE06 and 0.8 in r²SCAN, and up to 1.1 and 1.7 too low (MgO), and seven faces' affinities 0.3 and 0.4 eV off on average, and up to 0.9 and 1.2; the surface energy is untested."}, "notes": ["The cut parts groups that share a corner in the crystal, and leaves the bridging O on only one of them. Such a face may bond again in a way that wasn't found, and lie much lower.", "The band edges are the crystal's own, and leave out the face's states in the gap.", "The cut breaks 3.8 Ge–O (1.73 Å) and 3.8 Hf–O (2.20 Å) bonds per nm², for the two new faces together.", "The slab is bare and stoichiometric. A learned potential (PET-OMat) chose its cut and starting positions, from which r²SCAN relaxed it, with its middle held. A reconstruction may have been missed.", "The values leave out spin–orbit coupling.", "The remaining notes are on the crystal's structure and ground state.", "The gap in r²SCAN is typically 20 to 30% too narrow, by our tests."], "caution": "Some of these results are doubtful; see the notes after them.", "structure": {"cell": {"a": 10.187, "b": 9.296, "c": 5.649, "beta": 109.46}, "sites": [["Hf", "4e", 0, 0.107, 0.25], ["Ge", "8f", 0.2012, 0.417, 0.2505], ["O", "8f", 0.1147, 0.0627, 0.6298], ["O", "8f", 0.134, 0.4913, 0.953], ["O", "8f", 0.1456, 0.2405, 0.2303]], "relaxed_in": "r²SCAN", "starting_structure": "a calculated one from the Alexandria database", "slab": {"atoms": 90, "thickness_A": 23.7, "surface_cell": {"a": 6.9, "b": 7.76, "gamma": 95.6}}}, "values": {"surface_energy_J_per_m2": 0.89, "ionisation_energy_eV": 8.64, "electron_affinity_eV": 3.89, "ionisation_energy_hse06_eV": 9.51, "electron_affinity_hse06_eV": 3.55, "gap_at_face_eV": 4.07, "filled_surface_states_above_valence_top_eV": 0.68, "tensile_surface_stress_averaged_over_directions_N_per_m": 0.0, "outer_atoms_move_out_from_slab_middle_A": {"O": -0.12}}, "ground_state": {"method": "r²SCAN", "program": "dft", "energy_above_hull_meV_per_atom": 63, "magnetic_order": "none"}, "notes_on_the_results": {"notes": ["Relaxing forms new Ge–O bonds of 1.86 Å in place of severed ones.", "It moves O atoms by up to 1.3 Å, so the values are of a face that has rearranged, and may no longer end as it was cut."]}, "run_times": {"this_property": ["The learned potential PET-OMat, first guess at the structure, which DFT may not use (18 atoms): 10 s on 4 vCPUs (AMD EPYC).", "The learned potential PET-OMat, screening and relaxations of candidate slabs, 4 runs: from 2.7 min (at most 128 atoms, 1 face) to 13 min (at most 128 atoms, 14 faces) on 16 vCPUs, summing to 25 min.", "r²SCAN relaxation in a fixed cell, 8 runs (cell with vacuum): from 12 s (36 atoms, 9 k-points, 6 steps) to 59 s (90 atoms, 6 k-points, 7 steps) on 16 vCPUs (AMD EPYC), summing to 4.5 min.", "r²SCAN single point, 12 runs (cell with vacuum): from 10 s (54 atoms, 6 k-points) to 64 s (90 atoms, 12 k-points) on 16 vCPUs (AMD EPYC), summing to 5.6 min.", "r²SCAN single point, 2 runs (36 atoms, 6 k-points, cell with vacuum): 23 to 26 s each on 4 vCPUs (AMD EPYC).", "r²SCAN single point, 5 runs: from 11 s (18 atoms, 48 k-points) to 2.8 min (54 atoms, 12 k-points, cell with vacuum) on 4 vCPUs, summing to 4.6 min.", "r²SCAN single point with band energies, 5 runs (cell with vacuum): from 52 s (54 atoms, 12 k-points, bands at 29 k-points) to 1.7 min (90 atoms, 12 k-points, bands at 18 k-points) on 16 vCPUs (AMD EPYC), summing to 6.1 min.", "r²SCAN single point with band energies, 2 runs (18 atoms, bands at 1 k-point): 10 s (24 k-points) and 10 s (36 k-points) on 4 vCPUs (AMD EPYC).", "HSE06 single point, 6 runs: from 14 s (18 atoms, 24 k-points) to 1.9 min (54 atoms, 6 k-points, cell with vacuum) on 16 vCPUs (AMD EPYC), summing to 6.0 min.", "r²SCAN relaxation in a fixed cell, 2 runs (54 atoms, 6 k-points, cell with vacuum): 63 s (7 steps) and 68 s (6 steps) on 4 vCPUs.", "Together these used 13 vCPU-hours.", "These runs were for 5 cuts of its faces together."]}}